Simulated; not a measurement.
{"material": "amorphous SiO₂/largely crystalline HfO₂ with an oxide layer of 75% Sn and 25% Mo", "family": "dipole layers between amorphous silica and largely crystalline hafnia", "design": {"dopant": "Sn", "codopant": "Mo", "share": 25}, "added_cations_1e14_per_cm2": {"Mo": 1.81, "Sn": 5.44}, "method": "Learned potentials made this structure. NEP89 quenched the two films, and PET-MAD relaxed them, and then, with every mass set to 25 u, melted the middle of the stack at 5000 K, held it at 3200 K for 4.5 ps, cooled it to 1400 K in 9 ps and then to 100 K, and relaxed it. r²SCAN at 500 eV (PAW, Γ point, dipole correction) then relaxed it for up to 12 steps, towards 0.12 eV/Å. Atoms tagged 0 stayed where the potentials put them, and those tagged 2 moved as one body. The undoped stacks' and crystalline oxides' values were calculated beforehand in the DFT code, with the same PAW files. A threshold shift is the vacuum step of a blank, which is the same stack with a layer of HfO₂, less this stack's.", "check_against_measurements": "This method missed its check: for six elements, differences between mean shifts were 0.32 V off, where 0.25 was allowed and predicting no change gives 0.44. That supports a large change's direction, and not its size. The other quantities are unchecked. No measured shift was compared for Mo. No measured shift was compared for Sn.", "limits": "There is no silicon channel, gate metal or fixed charge, and the layer was put at the interface by hand. The potentials have no explicit long-range electrostatics. PET-MAD's energies favour large dipoles more than r²SCAN's do, so it probably exaggerates differences between layers. The slab's free faces can set its gap. The melt's height is fixed by an assumed volume for each oxide, which the added thickness mostly repeats.", "note": "This is one small glass. Its step scatters from glass to glass by 0.6 to 1.2 V, depending on the layer, so only the mean of many is a prediction. A state's shares are as the DFT code divides it among the atoms, and another division would give other shares.", "zero_of_the_shifts": "The blank only adds HfO₂ to HfO₂, which should shift nothing, yet its vacuum step lies 0.26 ± 0.05 V from that of the stack with no layer, for an unknown cause. So the zero of these shifts is unsure by about that much, and those from the blank were mostly more negative than the measured ones. This layer's mean shift is negative from the blank and positive from the stack with no layer, so the calculation doesn't show which way it moves a threshold.", "threshold_shift_of_all_cells_V": {"mean": -0.128, "standard_error": 0.074, "cells": 120, "mean_from_the_stack_with_no_layer": 0.146}, "r2SCAN": {"vacuum_step_hafnia_less_silica_eV": -0.51, "slab_gap_eV": 1.791, "highest_filled_state_shares": {"O": 0.95, "Si": 0.0, "Hf": 0.05, "Sn": 0.0, "Mo": 0.0}, "lowest_empty_state_shares": {"O": 0.53, "Si": 0.03, "Hf": 0.01, "Sn": 0.42, "Mo": 0.0}, "threshold_shift_V": -0.224, "largest_force_left_eV_per_angstrom": 0.709, "dopants": {"Mo": {"effective_coordination_number": 3.74, "oxygen_bond_angstrom": 1.76, "share_of_its_oxygens_on_Si": 0.12, "share_of_its_oxygens_on_Hf": 0.5}, "Sn": {"effective_coordination_number": 5.4, "oxygen_bond_angstrom": 2.056, "share_of_its_oxygens_on_Si": 0.32, "share_of_its_oxygens_on_Hf": 0.68}}, "Si_O_Si_bridges": 42, "oxygens_on_one_Si": 12, "O_O_bonds": 0}, "structure_from_the_learned_potentials": {"cell_angstrom": [10.5, 10.5, 30.0], "elements": "O O Si O O O O O O O Si O O O Si Si O O Si Si O O Si Si O O Si O Si Si O Si Si Si Si Si O Si Si O Si O Si O O O O O Si O O O O O O Si O O O O O O O Si O O Si O O O O O O Hf Hf Hf O O O Hf O O O O O Hf O O O Hf Hf Hf O O O Hf O O O O O Hf O O O O O O O Hf O O O O Hf O Hf O O Hf Hf O O O Hf O O O O O Hf O Hf Hf Hf Hf O Hf O O O Hf O Hf O Sn Sn O O Sn O O O Sn O O O O O O O O Mo O O Sn Sn O O Mo", "tags": "10100010110100101111011010000011100011111111101011110000100000100001011122112221211122111112122221211212212122121111121221112222222111121112222111111111111111111111111111", "positions_angstrom": [[8.527, 8.876, 10.146], [10.096, 2.97, 6.25], [1.18, 9.894, 11.414], [10.276, 7.886, 8.374], [8.275, 9.634, 7.73], [0.673, 5.413, 7.492], [8.178, 4.391, 10.643], [6.567, 9.819, 5.585], [1.009, 6.209, 9.966], [2.737, 2.418, 19.094], [7.968, 6.648, 6.599], [5.503, 3.816, 10.723], [10.433, 0.871, 7.795], [6.603, 4.826, 8.591], [6.463, 6.86, 12.25], [10.237, 1.318, 6.24], [9.877, 8.688, 18.675], [7.229, 2.545, 12.444], [7.294, 1.359, 11.388], [1.688, 5.629, 11.343], [8.426, 7.992, 5.744], [3.493, 2.19, 11.392], [4.786, 2.391, 10.387], [3.906, 7.888, 8.149], [3.105, 6.412, 11.439], [9.047, 0.356, 5.616], [1.273, 0.52, 8.626], [5.052, 3.951, 6.77], [8.095, 9.594, 6.117], [8.754, 8.41, 8.682], [1.307, 10.243, 15.568], [3.716, 7.923, 11.303], [1.498, 2.394, 10.95], [2.573, 0.771, 6.086], [4.541, 2.48, 7.221], [5.128, 10.182, 6.251], [2.51, 8.973, 11.78], [8.325, 1.084, 20.216], [8.643, 9.096, 11.728], [7.81, 7.834, 12.329], [6.681, 4.822, 10.198], [5.083, 7.837, 12.238], [1.971, 1.183, 15.747], [1.967, 4.018, 11.296], [0.92, 5.917, 12.8], [2.347, 10.496, 7.522], [5.797, 1.165, 10.735], [4.578, 6.407, 8.001], [9.126, 3.172, 10.118], [10.396, 2.856, 11.03], [6.412, 6.309, 10.718], [8.214, 1.824, 10.111], [7.896, 7.128, 8.168], [5.435, 1.147, 6.932], [3.135, 2.264, 6.425], [9.962, 4.317, 7.213], [7.864, 10.484, 12.041], [4.354, 2.448, 8.827], [2.32, 7.533, 7.911], [6.473, 6.124, 6.242], [8.878, 5.3, 6.489], [1.109, 0.936, 5.405], [4.052, 8.308, 9.732], [0.96, 6.769, 8.386], [9.624, 3.639, 8.659], [4.681, 8.892, 7.136], [5.628, 5.337, 7.393], [1.721, 1.895, 9.394], [3.78, 10.468, 5.326], [10.273, 9.241, 12.024], [3.289, 1.047, 16.773], [1.052, 9.899, 9.771], [5.758, 5.757, 22.663], [7.012, 2.255, 24.244], [6.39, 5.056, 17.568], [5.645, 2.211, 20.247], [8.481, 5.759, 22.849], [5.758, 2.255, 22.662], [5.72, 0.506, 24.619], [3.137, 7.258, 18.678], [5.719, 7.512, 24.619], [0.285, 3.044, 18.926], [7.74, 2.644, 20.326], [5.34, 0.97, 18.435], [0.466, 4.007, 24.611], [9.597, 7.507, 23.137], [6.994, 1.566, 16.393], [1.811, 7.613, 20.217], [8.771, 2.869, 14.615], [3.224, 0.418, 18.932], [0.514, 9.021, 16.874], [7.014, 9.254, 24.244], [4.939, 6.127, 18.697], [3.233, 2.258, 22.858], [5.761, 9.252, 22.661], [9.595, 4.007, 23.136], [0.466, 0.506, 24.611], [9.903, 5.81, 19.128], [8.482, 9.256, 22.85], [2.031, 4.174, 21.102], [4.476, 0.57, 20.863], [4.345, 7.51, 23.149], [5.371, 6.518, 16.127], [8.162, 7.505, 24.667], [2.907, 4.007, 24.671], [7.008, 7.508, 20.767], [5.719, 4.009, 24.619], [9.827, 7.629, 21.017], [8.16, 4.007, 24.663], [1.757, 9.256, 24.244], [9.94, 4.046, 21.077], [0.465, 7.507, 24.611], [1.335, 0.964, 11.825], [8.472, 3.732, 17.423], [5.702, 5.854, 20.594], [0.816, 2.187, 16.457], [1.236, 2.479, 20.626], [0.508, 5.751, 22.655], [7.532, 7.672, 14.722], [1.759, 5.755, 24.243], [7.014, 5.757, 24.244], [2.105, 5.419, 18.773], [7.383, 5.306, 19.494], [0.05, 7.557, 15.347], [9.596, 0.508, 23.138], [3.23, 9.26, 22.858], [2.906, 0.508, 24.673], [3.231, 5.759, 22.857], [0.505, 2.255, 22.656], [8.162, 0.506, 24.666], [4.346, 0.508, 23.15], [6.281, 4.078, 15.896], [8.505, 7.355, 19.389], [1.878, 3.784, 17.602], [5.712, 9.16, 20.438], [4.347, 4.01, 23.147], [7.091, 8.979, 18.835], [5.072, 2.355, 16.669], [5.696, 3.387, 18.428], [0.507, 9.252, 22.656], [8.478, 2.256, 22.85], [1.759, 2.257, 24.243], [2.905, 7.507, 24.672], [0.894, 5.737, 20.543], [7.728, 6.791, 17.384], [3.594, 3.09, 13.392], [8.992, 3.981, 19.299], [1.833, 0.428, 20.645], [8.604, 1.03, 18.643], [0.6, 9.306, 20.325], [4.502, 7.454, 21.032], [4.935, 3.979, 20.987], [5.236, 2.462, 14.401], [9.098, 2.04, 16.338], [1.501, 9.994, 18.404], [9.139, 10.431, 16.468], [2.435, 1.794, 14.339], [6.969, 0.379, 20.714], [3.56, 3.717, 16.669], [2.093, 7.762, 17.161], [1.018, 4.94, 15.823], [9.138, 5.431, 14.441], [6.658, 7.701, 16.142], [9.676, 0.555, 20.953], [6.487, 5.516, 13.211], [7.01, 3.655, 14.046], [7.276, 10.482, 17.532], [6.034, 9.379, 16.328], [4.169, 9.046, 19.043], [0.229, 5.959, 14.59]]}, "structure_after_r2SCAN": {"cell_angstrom": [10.5, 10.5, 30.0], "elements": "O O Si O O O O O O O Si O O O Si Si O O Si Si O O Si Si O O Si O Si Si O Si Si Si Si Si O Si Si O Si O Si O O O O O Si O O O O O O Si O O O O O O O Si O O Si O O O O O O Hf Hf Hf O O O Hf O O O O O Hf O O O Hf Hf Hf O O O Hf O O O O O Hf O O O O O O O Hf O O O O Hf O Hf O O Hf Hf O O O Hf O O O O O Hf O Hf Hf Hf Hf O Hf O O O Hf O Hf O Sn Sn O O Sn O O O Sn O O O O O O O O Mo O O Sn Sn O O Mo", "tags": "10100010110100101111011010000011100011111111101011110000100000100001011122112221211122111112122221211212212122121111121221112222222111121112222111111111111111111111111111", "positions_angstrom": [[8.585, 8.959, 10.127], [10.096, 2.97, 6.25], [1.17, 9.995, 11.432], [10.276, 7.886, 8.374], [8.275, 9.634, 7.73], [0.673, 5.413, 7.492], [8.163, 4.54, 10.656], [6.567, 9.819, 5.585], [1.052, 6.222, 9.953], [2.796, 3.772, 18.734], [7.968, 6.648, 6.599], [5.454, 3.954, 10.752], [10.433, 0.871, 7.795], [6.603, 4.826, 8.591], [6.45, 7.087, 12.065], [10.237, 1.318, 6.24], [9.914, 10.033, 18.228], [7.21, 2.612, 12.64], [7.356, 1.518, 11.512], [1.692, 5.9, 11.399], [8.426, 7.992, 5.744], [3.498, 2.291, 11.316], [4.849, 2.472, 10.344], [3.906, 7.888, 8.149], [3.154, 6.601, 11.485], [9.047, 0.356, 5.616], [1.273, 0.52, 8.626], [5.052, 3.951, 6.77], [8.095, 9.594, 6.117], [8.754, 8.41, 8.682], [1.314, 11.472, 15.2], [3.736, 8.122, 11.275], [1.517, 2.458, 10.934], [2.573, 0.771, 6.086], [4.541, 2.48, 7.221], [5.128, 10.182, 6.251], [2.541, 9.146, 11.795], [8.325, 2.529, 19.73], [8.661, 9.216, 11.709], [7.826, 7.936, 12.251], [6.665, 4.97, 10.189], [5.13, 8.104, 12.13], [1.91, 2.424, 15.463], [2.171, 4.259, 11.514], [0.816, 6.392, 12.688], [2.347, 10.496, 7.522], [5.899, 1.327, 10.734], [4.578, 6.407, 8.001], [9.183, 3.357, 10.172], [10.56, 3.252, 11.027], [6.364, 6.502, 10.54], [8.377, 1.965, 10.308], [7.896, 7.128, 8.168], [5.435, 1.147, 6.932], [3.135, 2.264, 6.425], [9.962, 4.317, 7.213], [7.901, 10.593, 12.02], [4.354, 2.448, 8.827], [2.32, 7.533, 7.911], [6.473, 6.124, 6.242], [8.878, 5.3, 6.489], [1.109, 0.936, 5.405], [4.025, 8.417, 9.693], [0.96, 6.769, 8.386], [9.624, 3.639, 8.659], [4.681, 8.892, 7.136], [5.628, 5.337, 7.393], [1.697, 1.933, 9.392], [3.78, 10.468, 5.326], [10.29, 9.322, 12.042], [3.269, 2.323, 16.398], [1.059, 9.938, 9.797], [5.744, 7.188, 22.209], [6.998, 3.686, 23.79], [6.5, 6.348, 17.033], [5.644, 3.64, 19.858], [8.467, 7.191, 22.396], [5.744, 3.687, 22.208], [5.706, 1.938, 24.165], [3.257, 8.628, 18.349], [5.705, 8.943, 24.165], [0.264, 4.392, 18.527], [7.746, 4.078, 19.85], [5.396, 2.328, 18.019], [0.452, 5.439, 24.157], [9.583, 8.939, 22.683], [6.921, 2.826, 15.805], [1.832, 9.004, 19.826], [8.969, 4.002, 14.358], [3.222, 1.748, 18.566], [0.581, 10.204, 16.493], [7.001, 10.685, 23.79], [5.053, 7.55, 18.153], [3.219, 3.69, 22.404], [5.747, 10.684, 22.207], [9.581, 5.439, 22.682], [0.452, 1.938, 24.158], [9.964, 7.22, 18.684], [8.468, 10.688, 22.396], [2.01, 5.529, 20.694], [4.488, 1.979, 20.432], [4.331, 8.942, 22.695], [5.713, 7.691, 15.358], [8.148, 8.937, 24.213], [2.893, 5.439, 24.217], [7.018, 8.906, 20.361], [5.705, 5.441, 24.165], [9.816, 9.069, 20.568], [8.146, 5.439, 24.209], [1.743, 10.688, 23.79], [9.943, 5.47, 20.636], [0.451, 8.939, 24.158], [1.284, 1.083, 11.828], [8.432, 5.073, 17.013], [5.732, 7.256, 20.116], [0.819, 3.395, 16.238], [1.217, 3.832, 20.243], [0.494, 7.183, 22.201], [7.903, 9.298, 14.293], [1.745, 7.187, 23.789], [7.0, 7.189, 23.79], [2.223, 6.79, 18.442], [7.426, 6.735, 19.025], [0.249, 8.674, 14.936], [9.582, 1.94, 22.684], [3.216, 10.691, 22.404], [2.892, 1.94, 24.22], [3.217, 7.19, 22.403], [0.491, 3.687, 22.202], [8.148, 1.938, 24.212], [4.332, 1.94, 22.696], [6.173, 5.158, 15.517], [8.505, 8.75, 18.971], [1.934, 5.134, 17.338], [5.765, 10.577, 20.017], [4.333, 5.441, 22.693], [7.158, 10.394, 18.454], [4.996, 3.679, 16.407], [5.665, 4.803, 18.042], [0.493, 10.684, 22.202], [8.464, 3.688, 22.396], [1.745, 3.688, 23.789], [2.891, 8.939, 24.218], [0.933, 7.124, 20.133], [7.828, 8.191, 16.925], [3.582, 3.612, 12.888], [9.018, 5.425, 18.865], [1.837, 1.786, 20.233], [8.539, 2.455, 18.127], [0.611, 10.672, 19.898], [4.495, 8.828, 20.527], [4.93, 5.416, 20.546], [5.034, 3.425, 14.072], [9.248, 3.275, 16.154], [1.522, 11.309, 17.996], [9.1, 11.683, 16.057], [2.138, 3.146, 14.022], [6.997, 1.811, 20.27], [3.493, 5.008, 16.232], [2.215, 9.066, 16.795], [0.849, 6.089, 15.745], [8.984, 6.68, 14.466], [6.845, 9.004, 15.581], [9.691, 2.041, 20.454], [6.458, 5.738, 12.93], [7.032, 4.1, 13.973], [7.238, 11.776, 17.025], [6.003, 10.562, 15.948], [4.231, 10.456, 18.615], [0.132, 6.984, 14.405]]}, "run_times": ["melt and quench of 2 cells with the learned potential PET-MAD, 64 runs (170 atoms): 3,435 to 5,877 s each on 4 vCPUs (AMD EPYC, Intel Xeon).", "r²SCAN relaxation, 128 runs (170 atoms): 149 to 1,060 s each on 16 vCPUs (AMD EPYC, Intel Xeon).", "HSE06 single point, 3 runs (170 atoms): 478 to 799 s each on 16 vCPUs (AMD EPYC, Intel Xeon)."]}